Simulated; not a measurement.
{"formula": "Na2Se", "space_group": "Fm-3m", "property": "point defect", "of": {"defect": "interstitial Li"}, "method": {"name": "HSE06 supercell at one k-point, with the atoms held where r²SCAN+rVV10 left them after a search in PBEsol, and corrected for its size", "program": "VASP 6.6.1, with our DFT code for the band gap and the permittivities, and pydefect 0.10.1 for the correction"}, "notes": ["Charges from +1 to −1 were calculated, in a supercell of 48 atoms whose images lie 11.7 Å apart. There, at one mean-value k-point, away from Γ, VASP relaxed four defect structures with PBEsol, and then, with r²SCAN+rVV10, the best at each charge that the defect held. A relaxation stops, often at its first step in the second functional, once it is predicted to gain under 4 meV more in the first or 8 meV in the second, and that gain is counted. One that runs out of steps may have up to 50 meV left. The size correction (after Kumagai and Oba) uses a static permittivity of 6.3.", "Only the nearest neighbours are listed, so longer bonds may be left out.", "The remaining notes are on the crystal's structure and ground state.", "The gap in r²SCAN+rVV10 is typically 20 to 30% too narrow, by our tests."], "caution": "Some of these results are doubtful; see the notes after them.", "values": {"host_band_gap_eV": 3.04, "stable_charges": [1, 0], "transition_levels": [{"charges": "+1/0", "above_valence_band_eV": 2.96, "below_conduction_band_eV": 0.09, "kind": "shallow donor"}]}, "structure": {"cell": {"a": 6.751}, "sites": [["Na", "8c", 0.25, 0.25, 0.25], ["Se", "4a", 0, 0, 0]], "relaxed_in": "r²SCAN+rVV10", "starting_structure": "a measured one from the Crystallography Open Database"}, "ground_state": {"method": "r²SCAN+rVV10", "program": "our DFT code", "energy_above_hull_meV_per_atom": 0, "magnetic_order": "none"}, "notes_on_the_results": {"notes": ["VASP then ran HSE06 on two of the defect's structures and on the perfect cell, with the atoms held. Those are the states that were stable in r²SCAN or might become so, and the hybrid hasn't tested any other charge. The valence-band top is the perfect cell's highest level, moved by r²SCAN's step from its k-point to the true top, and the gap of 3.0 eV is HSE06's by our DFT code.", "As the Fermi level rises through the gap, the defect's charge goes from +1 to 0. (+1/0) is shallow: no deeper state of its electron was found, and a hydrogen-like model with a calculated band mass of 0.26 free-electron masses binds it by roughly 0.089 eV. No negative state was found to be stable in the gap.", "Counting from the valence-band top, the study from r²SCAN+rVV10's energies, in the same gap, has (+1/0) shallow, about 0.089 eV from the conduction-band bottom by a hydrogen-like model.", "At a charge of +1, it has 8 Na at 3.04 to 3.07 Å and 6 Se at 3.21 to 3.25 Å.", "In HSE06 some of the charge is in a band at a charge of 0, so that state is left out.", "These further numbers aren't settled. A state at a charge of 0 isn't counted, since some of the charge is in a band. If it is counted, then by HSE06's own states, at +1 and 0, (+1/0) lies 0.19 eV inside the conduction band. The energy of so spread an electron depends on the cell. At its one k-point, the perfect crystal's lowest empty level lies 0.61 eV above the conduction-band bottom, and the electron gains up to 0.11 eV by exchange with itself.", "A shallow level's depth isn't the hybrid's own, since the model takes its mass and permittivity from the study in r²SCAN. HSE06 often makes so wide a gap too narrow, by a few tenths of an eV or, in the widest, by over 2 eV, so levels may lie further from one edge or both than is given, and one just inside the true gap may be missed.", "The remaining notes are on the crystal's structure and ground state.", "Learned potentials relaxed some other structures of this formula and put them higher, and DFT didn't calculate them, so one may still be lower."], "on_the_method": {"known_error": "This sort of defect wasn't checked systematically, but donors' levels deeper than 0.1 eV were 0.3 eV from measured ones on average, and anion vacancies' 0.5 eV."}}, "run_times": {"this_property": ["Our DFT code, r²SCAN single point, 2 runs (3 atoms): 4 s (5×5×5 k-mesh) and 5 s (8×8×8 k-mesh) on 4 vCPUs (AMD EPYC).", "Our DFT code, r²SCAN single point with band energies, 2 runs (3 atoms, 5×5×5 k-mesh): 5 s (bands at 9 k-points) and 6 s (bands at 47 k-points) on 4 vCPUs (AMD EPYC).", "Our DFT code, HSE06 single point with band energies (3 atoms, 5×5×5 k-mesh, bands at 1 k-point): 8 s on 16 vCPUs (AMD EPYC).", "Our DFT code, r²SCAN single point with band energies (3 atoms, 6×6×6 k-mesh, bands at 4 k-points): 6 s on 4 vCPUs (AMD EPYC).", "Our DFT code, r²SCAN DFPT Γ-point phonons, permittivity and Born charges with their ground state (3 atoms, 6×6×6 k-mesh, further k-points of its own for the field's response): 21 s on 4 vCPUs (AMD EPYC).", "pydefect, finite-size charge corrections, 5 runs: 2 to 3 s each on 4 vCPUs (AMD EPYC), summing to 11 s.", "Its runs, timed or not, include those on the perfect crystal, and the semilocal search for the defect's structures."]}}